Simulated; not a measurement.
{"material": "monolayer WSi₂N₄ on Co(0001)", "family": "contacts to monolayer semiconductors", "design": {"channel": "WSi2N4", "contact": "Co", "face": null}, "system": "monolayer WSi₂N₄ on Co(0001)", "channel": "WSi₂N₄", "contact": "Co", "contact_structure": "hcp", "contact_face": "(0001)", "method": "One unstrained sheet on a slab of the contact, relaxed in r²SCAN+rVV10 by our DFT code, with 0.1 eV of Gaussian smearing, from a structure that the learned potential PET-MAD had chosen and relaxed. The free sheet's HSE06 band edges, with spin–orbit shifts from r²SCAN in VASP, are placed by the electrostatic potential at the sheet's innermost atoms. The values are the cells' weighted mean.", "check_against_measurements": {"summary": "Against published spectra of 18 monolayers on clean conductors (such as those of Bruix et al.), hole barriers were 0.20 eV off (root mean square, and 0.64 at worst), and the change from one channel to another 0.13 eV off, while three monolayer transistors' electron barriers (Xing et al. and Liu et al.) were 0.16 to 0.63 eV under the calculated ones. The change from one contact to another is much less sure: in those spectra it was 0.23 eV off, no better than predicting no change (0.20), and in devices, mostly of thicker flakes that were calculated as one sheet, it was 0.34 eV off against 0.42, a gain that rests on one laboratory's series, with only 5 of 14 large calculated changes measured at half their size or more. One more measured contact gave no result, as its relaxation didn't settle. A later comparison, with one spectrum each of MoSSe, WSSe, PtTe₂, phosphorene, arsenene and PbI₂ (such as that of Sakano et al.), was worse: their hole barriers were 0.38 eV off (0.73 for phosphorene), and a change of channel 0.41 eV, against 0.73 for predicting none. Beyond those, only the dichalcogenides of Mo and W, PtSe₂, InSe and GaSe were compared. The other properties, the metallic compounds and most of the other contacts weren't.", "properties": {"electron barrier": {"bar": "missed, with an error of 0.23 eV in a change of contact in spectra, against 0.20 for predicting no change, though it met the bar in devices and, over all the spectra, for a change of channel", "least_change_taken_as_resolved": "0.45 eV"}, "hole barrier": {"bar": "missed, with an error of 0.23 eV in a change of contact in spectra, against 0.20 for predicting no change, though it met the bar in devices and, over all the spectra, for a change of channel", "least_change_taken_as_resolved": "0.45 eV"}}, "failed": {"a barrier's change between two contacts, against spectra": "an error in a change of 0.23 eV, against a bar of 0.40 and 0.20 for predicting no change, though it beat that against devices"}}, "limits": "This is an ideal, clean and static contact to an undoped sheet, unlike a metal that is evaporated straight onto one. The free sheet's edges are moved rigidly, which leaves out the contact's screening of the gap and the mixing of their states. Barriers read from transistors can be far lower. Only pure Fe, Co and Ni have spin, and no charge density wave is looked for, though a contact's free top layer can relax into one. The sheet can shift one thin slab's work function by up to about 0.3 eV.", "definitions": "The electron barrier is the sheet's conduction edge less the Fermi level, and the hole barrier the Fermi level less its valence edge. The spacing is between the two facing planes of atoms. The work of separation parts the two without letting either relax.", "free_sheet": {"structure": "MoSi₂N₄ type (α₁)", "lattice_A": [2.892, 2.892], "ionisation_energy_eV": 5.548, "electron_affinity_eV": 2.854}, "values": {"electron_barrier_eV": 1.003, "hole_barrier_eV": 1.691, "work_function_of_slab_underside_eV": 5.012, "vacuum_level_change_on_adding_sheet_eV": -1.154, "rigid_work_of_separation_J_per_m2": 0.467, "spacing_between_outer_planes_A": 3.11}, "cells": [{"contact_thickness": "5 planes", "contact_strains": [0.0165, 0.0165], "area_A2": 21.73, "weight": 0.5, "values": {"electron_barrier_eV": 0.995, "hole_barrier_eV": 1.699, "work_function_of_slab_underside_eV": 4.995, "vacuum_level_change_on_adding_sheet_eV": -1.145, "rigid_work_of_separation_J_per_m2": 0.465, "spacing_between_outer_planes_A": 3.11}, "largest_force_eV_per_A": 0.01, "structure_from_learned_potential": {"cell_A": [[0.0, 5.009, 0.0], [-4.338, -2.504, 0.0], [0.0, 0.0, 30.682]], "symbols": ["W", "N", "Si", "N", "N", "Si", "N", "W", "N", "Si", "N", "N", "Si", "N", "W", "N", "Si", "N", "N", "Si", "N", "Co", "Co", "Co", "Co", "Co", "Co", "Co", "Co", "Co", "Co", "Co", "Co", "Co", "Co", "Co", "Co", "Co", "Co", "Co", "Co"], "positions_A": [[-7.225, 2.506, 20.18], [-7.224, 4.175, 21.447], [-7.225, 4.174, 23.177], [-5.779, 3.339, 23.682], [-7.233, 4.179, 18.901], [-7.234, 4.176, 17.203], [-5.798, 3.349, 16.687], [-4.333, 2.506, 20.186], [-4.334, 4.177, 21.447], [-4.334, 4.174, 23.177], [-2.887, 3.339, 23.682], [-4.333, 4.167, 18.901], [-4.334, 4.165, 17.203], [-2.87, 3.348, 16.686], [-5.779, 5.01, 20.179], [-5.781, 6.679, 21.447], [-5.78, 6.678, 23.176], [-4.333, 5.844, 23.682], [-5.772, 6.684, 18.901], [-5.774, 6.682, 17.204], [-4.336, 5.822, 16.686], [-0.013, 2.647, 14.674], [-2.039, 1.193, 14.675], [0.0, 0.001, 14.483], [-2.286, -1.334, 14.676], [-3.615, -1.252, 12.713], [-1.446, 0.0, 12.713], [-3.615, 1.252, 12.713], [-1.446, 2.504, 12.713], [0.0, 2.504, 10.792], [-2.169, 1.252, 10.792], [0.0, 0.0, 10.792], [-2.169, -1.252, 10.792], [-3.615, -1.252, 8.862], [-1.446, 0.0, 8.862], [-3.615, 1.252, 8.862], [-1.446, 2.504, 8.862], [0.0, 2.504, 7.0], [-2.169, 1.252, 7.0], [0.0, 0.0, 7.0], [-2.169, -1.252, 7.0]]}, "structure_after_dft": {"cell_A": [[0.0, 5.009, 0.0], [-4.338, -2.504, 0.0], [0.0, 0.0, 30.682]], "symbols": ["W", "N", "Si", "N", "N", "Si", "N", "W", "N", "Si", "N", "N", "Si", "N", "W", "N", "Si", "N", "N", "Si", "N", "Co", "Co", "Co", "Co", "Co", "Co", "Co", "Co", "Co", "Co", "Co", "Co", "Co", "Co", "Co", "Co", "Co", "Co", "Co", "Co"], "positions_A": [[-7.217, 2.512, 20.719], [-7.217, 4.182, 21.97], [-7.217, 4.182, 23.704], [-5.771, 3.347, 24.198], [-7.217, 4.182, 19.468], [-7.217, 4.182, 17.733], [-5.772, 3.348, 17.247], [-4.325, 2.512, 20.719], [-4.325, 4.182, 21.97], [-4.325, 4.182, 23.704], [-2.879, 3.347, 24.198], [-4.325, 4.181, 19.468], [-4.325, 4.182, 17.734], [-2.878, 3.348, 17.247], [-5.771, 5.017, 20.719], [-5.771, 6.686, 21.97], [-5.771, 6.686, 23.704], [-4.325, 5.851, 24.198], [-5.77, 6.687, 19.468], [-5.771, 6.686, 17.734], [-4.325, 5.85, 17.247], [-0.0, 2.528, 14.141], [-2.148, 1.241, 14.141], [-0.0, -0.0, 14.125], [-2.189, -1.264, 14.142], [-3.615, -1.252, 12.23], [-1.446, 0.0, 12.23], [-3.615, 1.252, 12.23], [-1.446, 2.504, 12.23], [0.0, 2.504, 10.231], [-2.169, 1.252, 10.231], [0.0, 0.0, 10.231], [-2.169, -1.252, 10.231], [-3.615, -1.252, 8.225], [-1.446, 0.0, 8.225], [-3.615, 1.252, 8.225], [-1.446, 2.504, 8.225], [0.0, 2.504, 6.315], [-2.169, 1.252, 6.315], [0.0, 0.0, 6.315], [-2.169, -1.252, 6.315]]}}, {"contact_thickness": "6 planes", "contact_strains": [0.0165, 0.0165], "area_A2": 21.73, "weight": 0.5, "values": {"electron_barrier_eV": 1.011, "hole_barrier_eV": 1.683, "work_function_of_slab_underside_eV": 5.03, "vacuum_level_change_on_adding_sheet_eV": -1.163, "rigid_work_of_separation_J_per_m2": 0.47, "spacing_between_outer_planes_A": 3.11}, "largest_force_eV_per_A": 0.008, "structure_from_learned_potential": {"cell_A": [[0.0, 5.009, 0.0], [-4.338, -2.504, 0.0], [0.0, 0.0, 32.602]], "symbols": ["W", "N", "Si", "N", "N", "Si", "N", "W", "N", "Si", "N", "N", "Si", "N", "W", "N", "Si", "N", "N", "Si", "N", "Co", "Co", "Co", "Co", "Co", "Co", "Co", "Co", "Co", "Co", "Co", "Co", "Co", "Co", "Co", "Co", "Co", "Co", "Co", "Co", "Co", "Co", "Co", "Co"], "positions_A": [[-4.339, 2.504, 22.106], [-4.341, 4.175, 23.367], [-4.343, 4.17, 25.097], [-2.897, 3.336, 25.602], [-4.338, 4.165, 20.821], [-4.337, 4.165, 19.123], [-2.874, 3.348, 18.606], [-1.448, 2.504, 22.099], [-1.45, 4.172, 23.367], [-1.452, 4.17, 25.096], [-0.005, 3.336, 25.602], [-1.439, 4.179, 20.821], [-1.44, 4.177, 19.124], [-0.001, 3.317, 18.606], [-2.894, 5.009, 22.1], [-2.893, 6.677, 23.367], [-2.897, 6.674, 25.096], [-1.451, 5.84, 25.602], [-2.901, 6.682, 20.821], [-2.899, 6.681, 19.123], [-1.464, 5.854, 18.607], [-0.014, 2.647, 16.595], [-2.04, 1.193, 16.595], [0.0, 0.001, 16.404], [-2.287, -1.334, 16.596], [-3.615, -1.252, 14.633], [-1.446, 0.0, 14.633], [-3.615, 1.252, 14.633], [-1.446, 2.504, 14.633], [0.0, 2.504, 12.712], [-2.169, 1.252, 12.712], [0.0, 0.0, 12.712], [-2.169, -1.252, 12.712], [-3.615, -1.252, 10.791], [-1.446, 0.0, 10.791], [-3.615, 1.252, 10.791], [-1.446, 2.504, 10.791], [0.0, 2.504, 8.862], [-2.169, 1.252, 8.862], [0.0, 0.0, 8.862], [-2.169, -1.252, 8.862], [-3.615, -1.252, 7.0], [-1.446, 0.0, 7.0], [-3.615, 1.252, 7.0], [-1.446, 2.504, 7.0]]}, "structure_after_dft": {"cell_A": [[0.0, 5.009, 0.0], [-4.338, -2.504, 0.0], [0.0, 0.0, 32.602]], "symbols": ["W", "N", "Si", "N", "N", "Si", "N", "W", "N", "Si", "N", "N", "Si", "N", "W", "N", "Si", "N", "N", "Si", "N", "Co", "Co", "Co", "Co", "Co", "Co", "Co", "Co", "Co", "Co", "Co", "Co", "Co", "Co", "Co", "Co", "Co", "Co", "Co", "Co", "Co", "Co", "Co", "Co"], "positions_A": [[-4.333, 2.505, 22.706], [-4.334, 4.175, 23.956], [-4.333, 4.175, 25.69], [-2.888, 3.34, 26.184], [-4.333, 4.174, 21.454], [-4.333, 4.175, 19.72], [-2.886, 3.341, 19.234], [-1.442, 2.505, 22.705], [-1.442, 4.174, 23.956], [-1.442, 4.175, 25.69], [0.004, 3.34, 26.184], [-1.441, 4.175, 21.454], [-1.442, 4.175, 19.72], [0.004, 3.338, 19.234], [-2.887, 5.01, 22.705], [-2.888, 6.679, 23.956], [-2.888, 6.679, 25.69], [-1.442, 5.844, 26.184], [-2.888, 6.679, 21.454], [-2.887, 6.679, 19.72], [-1.443, 5.845, 19.235], [-0.0, 2.525, 16.129], [-2.151, 1.242, 16.129], [-0.0, -0.0, 16.113], [-2.186, -1.262, 16.129], [-3.615, -1.252, 14.226], [-1.446, 0.0, 14.226], [-3.615, 1.252, 14.226], [-1.446, 2.504, 14.226], [0.0, 2.504, 12.175], [-2.169, 1.252, 12.175], [0.0, 0.0, 12.175], [-2.169, -1.252, 12.175], [-3.615, -1.252, 10.232], [-1.446, 0.0, 10.232], [-3.615, 1.252, 10.232], [-1.446, 2.504, 10.232], [0.0, 2.504, 8.178], [-2.169, 1.252, 8.178], [0.0, 0.0, 8.178], [-2.169, -1.252, 8.178], [-3.615, -1.252, 6.275], [-1.446, 0.0, 6.275], [-3.615, 1.252, 6.275], [-1.446, 2.504, 6.275]]}}], "run_times": ["starting structure from the learned potential PET-MAD, 2 runs (41 to 45 atoms): 40 to 41 s each on 16 vCPUs (Intel Xeon).", "r²SCAN+rVV10 relaxation in our DFT code, 2 runs (41 to 45 atoms): 873 to 942 s each on 16 vCPUs (AMD EPYC).", "r²SCAN+rVV10 single point in our DFT code, 2 runs (41 to 45 atoms): 202 to 227 s each on 60 vCPUs (AMD EPYC).", "r²SCAN+rVV10 single points on the whole and its two parts in our DFT code, 2 runs (41 to 45 atoms): 229 to 269 s each on 16 vCPUs (AMD EPYC)."]}